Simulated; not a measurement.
{"formula": "Hf2IrB2", "space_group": "P4/mbm", "property": "Bader charges", "method": {"name": "r²SCAN, with Bader's analysis of the density", "program": "our DFT code", "known_error": "In our tests on over 100 crystals, our DFT code's and VASP's mean charges of an element differed by 0.01 e in the median, and by about 0.3 e at most, in perchlorates, where our DFT code's match a calculation with all the electrons."}, "notes": ["A Bader charge is not an oxidation state: in a salt it's usually smaller, and in an alloy it also counts how the atoms share the space.", "Our own script averages the atoms' charges, and gives any maximum of the density on a bond between two like atoms of a non-metal or metalloid to those atoms.", "Electrons between the atoms, as in an electride, count as an atom's unless the density has a maximum there.", "The values leave out spin–orbit coupling."], "values": {"mean_charges_e": {"Hf": 1.73, "Ir": -1.3, "B": -1.08}, "mean_basin_volumes_Å3": {"Hf": 11.7, "Ir": 19.5, "B": 10.6}}, "structure": {"cell": {"a": 5.974, "c": 3.597}, "sites": [["Hf", "4g", 0.1777, 0.6777, 0], ["Ir", "2b", 0, 0, 0.5], ["B", "4h", 0.3885, 0.8885, 0.5]], "relaxed_in": "r²SCAN", "starting_structure": "a calculated one from the Alexandria database"}, "ground_state": {"method": "r²SCAN", "program": "our DFT code", "energy_above_hull_meV_per_atom": 74, "magnetic_order": "none"}, "run_times": {"this_property": ["Our DFT code, r²SCAN single point with Bader charges (10 atoms, 648 k-points): 27 s on 4 vCPUs (AMD EPYC)."]}}